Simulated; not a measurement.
{"formula": "VFe2Rh3", "space_group": "Cmmm", "property": "plasma frequency and Fermi velocity", "method": {"name": "r²SCAN", "program": "The DFT code and BoltzTraP2 26.3.1", "known_error": "In our tests on 28 metals, its plasma frequencies missed the measured ones by 13% in the median and were mostly too high, most of all in the magnets Fe and FeSn, at 1.7 and 2.6 times the measured."}, "notes": ["BoltzTraP2 interpolated the bands from 1428 irreducible k-points. The sums over the Fermi surface are at 300 K, without spin–orbit coupling. The plasma frequency is Drude's, unscreened. All electrons are taken to have one mean free path λ, which isn't calculated. Correlations that make electrons heavier are left out.", "These are the figures of the magnetic order that is given, and can change much with that order.", "The remaining notes are on the crystal's structure and ground state.", "r²SCAN puts the magnetic metals Cr, Fe and Co too low in energy beside many of their compounds, so one that has been made can seem unstable, most of all where that element is among its competing phases.", "r²SCAN can give a metal moments that are too large, or that the real one lacks, and can choose the wrong order."], "values": {"plasma_frequency_eV": 4.06, "rms_fermi_velocity_1e5_m_per_s": 3.47, "resistivity_times_mean_free_path_1e-16_ohm_m2": 12.1, "lowest_plasma_frequency_eV": 3.68, "highest_plasma_frequency_eV": 4.72, "resistivity_times_mean_free_path_along_best_axis_1e-16_ohm_m2": 9.08, "resistivity_times_mean_free_path_along_worst_axis_1e-16_ohm_m2": 15.0, "spin_polarisation_of_current_percent": 19}, "structure": {"cell": {"a": 3.965, "b": 11.842, "c": 6.848}, "sites": [["V", "4i", 0, 0.3429, 0], ["Fe", "2a", 0, 0, 0], ["Fe", "2d", 0, 0, 0.5], ["Fe", "4j", 0, 0.3293, 0.5], ["Rh", "4l", 0, 0.5, 0.262], ["Rh", "8n", 0, 0.168, 0.2441]], "relaxed_in": "r²SCAN", "starting_structure": "a calculated one from the Alexandria database"}, "ground_state": {"method": "r²SCAN", "program": "dft", "energy_above_hull_meV_per_atom": 50, "magnetic_order": "ferrimagnetic"}, "notes_on_the_results": {"notes": ["The plasma frequency is 4.72 eV along a, 3.68 along b and 3.68 along c, with a root mean square of 4.06.", "The resistivity times λ is 9.08 × 10⁻¹⁶ Ω m² along a, 14.3 along b and 15.0 along c, with a harmonic mean of 12.1.", "The mean plasma frequency is 3.12 eV for the majority spin and 2.59 eV for the minority spin, which add in squares. In these sums the two spins have 0.20 and 0.50 states per eV and atom, with root-mean-square velocities of 5.03 and 2.61 × 10⁵ m/s. With one relaxation time, the current's spin polarisation is 19%, in favour of the majority spin."]}, "run_times": {"this_property": ["r²SCAN single point with band energies, 11 runs (12 atoms, 540 k-points, spin-polarised): from 18 s (bands at 282 k-points) to 77 s (bands at 320 k-points) on 16 vCPUs, summing to 8.7 min.", "BoltzTraP2, band interpolation and Boltzmann transport, 4 runs (12 atoms): from 8 s (22 bands, 99 irreducible k-points) to 19 s (21 bands, 1,428 irreducible k-points) on 4 vCPUs, summing to 46 s.", "Together these used 2.4 vCPU-hours."]}}